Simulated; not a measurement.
{"formula": "Ba6Y2Ti4O17", "space_group": "P6_3/mmc", "property": "effective masses", "method": {"name": "r²SCAN without spin–orbit coupling or phonons, as the bare bands' conductivity masses, averaged over each edge's carriers at 300 K", "program": "The DFT code and BoltzTraP2 26.3.1"}, "notes": ["A carrier's mass is the harmonic mean over directions.", "The distance to the next band is the least at one k-point, among the states within 0.1 eV of the edge.", "A density-of-states mass gives the effective density of states at 300 K, and can lie under the conductivity mass where a band isn't parabolic.", "Values are capped at 50 mₑ. A heavier mass is only rough, and the interpolation's noise can make it far too light.", "The remaining notes are on the crystal's structure and ground state.", "In a wide-gap oxide of Ti, V, Nb, Ta, Mo or W, the gap in r²SCAN is typically 0 to 15% below the measured edge of absorption, by our tests."], "caution": "Some of these results are doubtful; see the notes after them.", "structure": {"cell": {"a": 5.934, "c": 29.719}, "sites": [["Ba", "2a", 0, 0, 0], ["Ba", "2b", 0, 0, 0.25], ["Ba", "4f", "1/3", "2/3", 0.0897], ["Ba", "4f", "1/3", "2/3", 0.6843], ["Y", "4e", 0, 0, 0.1268], ["Ti", "4f", "1/3", "2/3", 0.2039], ["Ti", "4f", "1/3", "2/3", 0.5543], ["O", "4f", "1/3", "2/3", 0.005], ["O", "6h", 0.4819, 0.9638, 0.25], ["O", "12k", 0.1681, 0.3362, 0.5772], ["O", "12k", 0.1757, 0.3514, 0.1698]], "relaxed_in": "r²SCAN", "starting_structure": "a measured one from the Crystallography Open Database"}, "values": {"electron_mass_mₑ": 4.0, "electron_masses_by_direction_mₑ": {"in the ab plane": 2.7, "along c": "over 50"}, "electron_density_of_states_mass_mₑ": 3.1, "effective_density_of_conduction_states_at_300_K_per_cm3": 1.4e+20, "conduction_bottom_at": "Γ", "distance_to_the_next_conduction_band_eV": 0.0, "hole_mass_mₑ": 2.7, "hole_masses_by_direction_mₑ": {"in the ab plane": 1.8, "along c": "over 50"}, "hole_density_of_states_mass_mₑ": 2.8, "effective_density_of_valence_states_at_300_K_per_cm3": 1.2e+20, "valence_top_at": "Γ", "distance_to_the_next_valence_band_eV": 0.0}, "ground_state": {"method": "r²SCAN", "program": "dft", "energy_above_hull_meV_per_atom": 0, "magnetic_order": "none"}, "notes_on_the_results": {"notes": ["Electrons, whose edge lies at Γ: 2.69 mₑ in the ab plane and 79 along c, with a harmonic mean of 3.97. Their density-of-states mass, with all bands and valleys, is 3.09 mₑ. At the edge's own wavevector, the next band lies 0.01 eV higher. Among the states within 0.1 eV of the edge, that vertical distance falls to zero.", "Holes, whose edge lies at Γ: 1.78 mₑ in the ab plane and over 28000 along c, with a harmonic mean of 2.66. Their density-of-states mass, with all bands and valleys, is 2.83 mₑ. Two bands meet at the edge."], "on_the_method": {"known_error": "We have no test on bands as narrow as its electrons', whose masses depend strongly on the functional, and whose real carriers often hop as small polarons, while in our tests the holes' masses of nine semiconductors were 13% off HSE06's."}}, "run_times": {"this_property": ["r²SCAN single point with band energies, 4 runs (58 atoms, 16 k-points): from 22 s (bands at 16 k-points) to 2.9 min (bands at 320 k-points) on 16 vCPUs (AMD EPYC), summing to 6.3 min.", "r²SCAN single point with band energies (58 atoms, 16 k-points, bands at 1 k-point): 40 s on 4 vCPUs (AMD EPYC).", "BoltzTraP2, band interpolation and Boltzmann transport (58 atoms, 16 bands, 20 irreducible k-points): 4 s on 4 vCPUs (AMD EPYC).", "Together these used 1.7 vCPU-hours."]}}